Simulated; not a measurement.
{"formula": "BaEr2ZnO5", "space_group": "Pnma", "property": "orbital make-up of the electronic states", "method": {"name": "r²SCAN, with Löwdin's projections of the states", "program": "our DFT code", "known_error": "In our tests on 61 crystals, our DFT code and VASP agreed within 0.05 eV on a centre and 1 point on a share nine times in ten, but another choice of orbitals often changes a share by 10 to 60% of itself, and typically moves a centre by 0.1 eV, or by 0.3 for an early metal's d and 0.7 for a metal's p."}, "notes": ["Our DFT code projects the states on free atoms' orbitals, made orthogonal by Löwdin's method, and our own script averages over energy, so counts and shares are approximate.", "A shell's centre is the mean energy of the middle 80% of its filled states, over all its element's atoms, and its marks are the means around their 10% and 90% points. Its count includes its share of the bonds, so a formally empty shell has one too.", "What a shell has below the lowest energy that is counted, as in the 2s bands of N, O and F, is left out, so its count can be short.", "In our tests against measurement (in arXiv:1505.05245 and arXiv:2007.11150), r²SCAN put the d states of Zn and Cd 1.6 to 3.2 eV too high.", "Energies are from the valence-band top, and states are counted down to −12 eV, or −17 for Ba 5p and Zn 3d. A shell may have gaps between its marks, so its centre is a mean and needn't be a level. Weight in a distant band can pull a mark far out, and the centre too.", "The shares of the highest filled and the lowest empty state are means over any states that are degenerate with them. Those within 0.3 eV can differ, since a flatter band nearby can outweigh that state.", "The rest of the states lies in shells that aren't named, such as most elements' outer s, or in no orbital, as between the atoms. At the lowest empty state it is so large that the named shells are a poor description. Most metals' empty p shells aren't projected on, so their neighbours' counts and shares take in part of that weight.", "The empty d shell of Ba is projected on for the shares, and not for the counts.", "The d shells of Ba and Er are wide enough to take in part of the neighbours' states, so their weight in the filled states can be too high.", "These states are calculated without spin–orbit coupling, which would split Ba 5p.", "The remaining notes are on the crystal's structure and ground state.", "Er is calculated as trivalent, with its 4f electrons held in the core, so their moment and levels are left out. Its PAW file is pslibrary's, regenerated with an added f projector that was set by agreement with VASP.", "The gap in r²SCAN is usually too narrow, but the 4f levels that are left out, above all Pr's and Tb's, can really lie inside a wide gap, and make the real one narrower still."], "values": {"filled_shells": {"Ba 5p": {"electrons_per_atom": 5.9, "centre_eV": -11.35, "lower_mark_eV": -11.6, "upper_mark_eV": -10.3}, "Er 5d": {"electrons_per_atom": 1.3, "centre_eV": -2.97, "lower_mark_eV": -5.3, "upper_mark_eV": -1.4}, "Zn 3d": {"electrons_per_atom": 9.9, "centre_eV": -5.15, "lower_mark_eV": -5.5, "upper_mark_eV": -2.7}, "O 2p": {"electrons_per_atom": 5.1, "centre_eV": -2.16, "lower_mark_eV": -4.4, "upper_mark_eV": -0.8}}, "shares_within_0.3_eV_of_the_valence_band_top_percent": {"O 2p": 84, "Zn 3d": 12, "Er 5d": 1, "the rest": 2}, "shares_within_0.3_eV_of_the_conduction_band_bottom_percent": {"Er 5d": 43, "Ba 5d": 27, "O 2p": 12, "Zn 3d": 1, "the rest": 18}, "shares_of_the_highest_filled_state_percent": {"O 2p": 84, "Zn 3d": 14, "the rest": 2}, "shares_of_the_lowest_empty_state_percent": {"Er 5d": 31, "Ba 5d": 15, "O 2p": 11, "Zn 3d": 1, "the rest": 43}}, "structure": {"cell": {"a": 12.22, "b": 5.662, "c": 7}, "sites": [["Ba", "4c", 0.1007, 0.25, 0.0776], ["Er", "4c", 0.2079, 0.25, 0.6207], ["Er", "4c", 0.4255, 0.25, 0.9008], ["Zn", "4c", 0.3492, 0.25, 0.309], ["O", "4c", 0.3984, 0.25, 0.5771], ["O", "8d", 0.0658, 0.5014, 0.6645], ["O", "8d", 0.2247, 0.0002, 0.3605]], "relaxed_in": "r²SCAN", "starting_structure": "a measured one from the Crystallography Open Database"}, "ground_state": {"method": "r²SCAN", "program": "our DFT code", "energy_above_hull_meV_per_atom": 1, "magnetic_order_without_4f_moments": "none"}, "notes_on_the_results": {"notes": ["The highest energy at which Ba 5p holds most of the states is −11.00 eV, and the next band begins 5.25 eV above that."]}, "run_times": {"this_property": ["Our DFT code, r²SCAN single point with density of states, 2 runs (36 atoms, 60 k-points, 400-point k-mesh for the density of states): 83 s to 1.8 min each on 16 vCPUs (AMD EPYC).", "Of these, the runs added for the analysis of the shells (methods run: r²SCAN) used 29 vCPU-minutes.", "Of these, the runs added for the analysis of the band edges (methods run: r²SCAN) used 22 vCPU-minutes.", "A calculation may also rest on runs that weren't added for it."]}}